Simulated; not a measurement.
{"formula": "VMn2Pd6", "space_group": "Fmmm", "property": "electric field gradients and quadrupole couplings", "method": {"name": "r²SCAN", "program": "our DFT code", "known_error": "In our tests on 74 crystals, none a known magnet or with a U, 83 quadrupole couplings lay typically 10% from the measured ones, but small ones can be far off, and in four salts with nearly degenerate d orbitals Fe's Mössbauer splittings were mostly 1.6 to 3 times too large."}, "notes": ["The gradients are for atoms at rest. Vzz is the tensor's principal value of largest size. A coupling is the size of eQVzz/h, for the isotope's tabulated quadrupole moment Q (Stone, IAEA, INDC(NDS)-0833, 2021). A site's number counts its element's sites in the structure's order.", "The gradients are those of the magnetic state, whose order, uneven filling of the orbitals or slight distortion can give a site a gradient or an asymmetry that the structure's symmetry forbids. Where it makes a site's atoms differ, the largest is given. An NQR line leaves out the hyperfine field of that order, which would split it.", "The remaining notes are on the crystal's structure and ground state.", "r²SCAN can give a metal moments that are too large, or that the real one lacks, and can choose the wrong order."], "caution": "Some of these results are doubtful; see the notes after them.", "values": {"sites": {"V": {"Vzz_1e21_V_per_m2": -1.4, "asymmetry": 0.9, "Vzz_axis": "along b", "isotope": "51V", "quadrupole_coupling_size_MHz": 1.76, "highest_NQR_line_MHz": 0.345}, "Mn": {"Vzz_1e21_V_per_m2": -1.67, "asymmetry": 0.15, "isotope": "55Mn", "quadrupole_coupling_size_MHz": 13.4, "highest_NQR_line_MHz": 3.99}, "Pd1": {"Vzz_1e21_V_per_m2": 4.46, "asymmetry": 0.93, "isotope": "105Pd", "quadrupole_coupling_size_MHz": 71.2, "highest_NQR_line_MHz": 19.0}, "Pd2": {"Vzz_1e21_V_per_m2": 4.34, "asymmetry": 0.32, "isotope": "105Pd", "quadrupole_coupling_size_MHz": 69.3, "highest_NQR_line_MHz": 20.4}}}, "structure": {"cell": {"a": 3.951, "b": 11.331, "c": 11.819}, "sites": [["V", "4a", 0, 0, 0], ["Mn", "8i", 0, 0, 0.3334], ["Pd", "8h", 0, 0.3404, 0], ["Pd", "16m", 0, 0.1605, 0.1655]], "relaxed_in": "r²SCAN", "starting_structure": "a calculated one from the Alexandria database"}, "ground_state": {"method": "r²SCAN", "program": "our DFT code", "energy_above_hull_meV_per_atom": 27, "magnetic_order": "antiferromagnetic"}, "notes_on_the_results": {"notes": ["By Löwdin's projections, V's d orbitals hold 3.73 electrons, and dxy + dx²−y² − (dxz + dyz)/2 − dz² is +0.01, with z along the axis of Vzz. These counts move charge from anions to cations, so they compare only between sites with like neighbours, and to about 0.03 electron. A positive imbalance makes Vzz more positive, but uneven p orbitals, which aren't counted, often outweigh it.", "The gradient at Pd1 and Pd2 is what is left of large parts that cancel. In our repeats of gradients over 0.3 × 10²¹ V/m² that passed our other checks, our DFT code's and VASP's sizes differed by over a quarter at 3 of 36 sites of Pd and 12 of 55 of Pt.", "At Mn, Pd1 and Pd2, a coarser mesh of k-points may change the gradient by up to a quarter, or by 0.04 × 10²¹ V/m² where it is small.", "Where the asymmetry is near 1, Vzz's sign and axis say little.", "The remaining notes are on the crystal's structure and ground state.", "The crystal's relaxation moved far from the starting structure."]}, "run_times": {"this_property": ["Our DFT code, r²SCAN single point with electric field gradients, 2 runs (18 atoms, spin-polarised): 74 s (324 k-points) and 1.7 min (704 k-points) on 16 vCPUs (Intel Xeon).", "Our DFT code, r²SCAN single point (18 atoms, 324 k-points, spin-polarised): 90 s on 16 vCPUs (Intel Xeon).", "Together these used 71 vCPU-minutes."]}}